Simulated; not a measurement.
{"property": "binding of a point defect to a dislocation", "host": "ZnSe", "host_structure": "zinc-blende", "dislocation": "perfect screw dislocation", "burgers_vector": "1/2⟨110⟩, 4.01 Å long", "line": "⟨110⟩", "form": "another bonding, which relaxed from the start 'glide set, reconstructed with a double period'", "defect": "interstitial Cl", "series": ["Interstitials at the perfect screw dislocation (glide set) in ZnSe, by defect", "Interstitial Cl at the dislocations of ZnSe, by dislocation"], "definition": "The defect's energy in the perfect crystal less that at its best place found at the core, each over the same cell without it, so that a positive value means attraction. The defect is defined by the atoms added and removed, and may take any shape. The main value has the Fermi level at the middle of each method's own gap, and on each side the charge that HSE06 makes stable there, among those found. The cores' own bands keep their filling.", "cell": "A periodic cell of 576 atoms, 16.0 Å long along the line, has two straight dislocations of opposite sign. Each lies 20 Å from the nearest other, and the cell was strained to cancel its mean stress, except along the line. They were begun undissociated, and the cell is too small for widely split partials. One dislocation takes the defect.", "method": "Plane-wave PAW DFT in our DFT code, at 0 K, with no vibrations or spin–orbit coupling. Every run has a cutoff of 330 eV (the middle of its fade, and below the program's default for many elements), with our DFT code's larger frozen core for Se, and Gaussian smearing of 0.01 eV. r²SCAN relaxed the structures, at its own lattice. The values in HSE06 and a dielectric-dependent r²SCAN hybrid (15.6% exact exchange, which is 1/ε∞ in r²SCAN) are single points on those. Each supercell's energy follows our DFT code's search for lower electronic states, magnetic ones included. The reference is a perfect supercell of 576 atoms with the same length along the line. Forces are under 0.02 eV/Å, at the k-point (¼, ¼, ¼). Charged cells have Kumagai and Oba's correction, with r²SCAN's static permittivity (a mean of 9.5), and the two cells are aligned by the potential at the atoms farthest from the cores. A charge counts only where our own test finds its carriers bound to the defect, and not spread through the cell or along a core. A carrier that only a hybrid's own relaxation would trap is missed.", "search": "At the core the learned potential PET-MAD made 96 relaxations, from unlike hollows and other places and from random leaps. At each charge of the main search another learned potential relaxed 76 starts. DFT relaxed 25 structures: the lowest of those, and at other charges its own lowest and some with a bond opened. The perfect crystal was searched likewise, with 15 in DFT.", "known_errors": "This kind of calculation missed its small check against measurements. In Si, r²SCAN binds neutral O 44% and neutral B 90% more strongly than measured, and neutral Au 53% more weakly, though measurements average over sites. A weaker check of sites, mostly against images of nitride alloys, passed with 9 of 10: in eight cases in GaN, AlN and diamond (four from one experiment) r²SCAN puts the solute on the observed side of the core, as its size alone would, and in GaN it picks the dislocation that gathers more Al, but not the one that gathers more Mg. Binding energies in other hosts, and the charge levels, are unchecked. In 15 repeats, a cell with 1.8 times the atoms changed r²SCAN's binding by 0.025 eV (3%) on average, and by up to 0.08 eV (20%) for a charged dopant in GaAs. In 5, a longer line changed it by 0.016 eV (1%) on average. In 29 random cases, two searches from different seeds, one twice as wide and neither with exchanges of atoms, gave main values within 0.05 eV in 25. For a vacancy and an interstitial in SiC they differed by 0.6 and 0.7 eV (19 and 66%). In 6 cases the energy at some charge differed by over 0.1 eV, so the other charges and the levels are less sure. On 67 bindings in 14 semiconductors, r²SCAN in VASP differed by 0.024 eV (2%) on average, and at most by 0.18 eV (43%), for Cu in InP. That leaves out five in which VASP ended in another spin state, and those in which it gave no value. In 58 tests of r²SCAN, PBEsol and RPBE on small cells, these settings gave forces within 0.5% of those at 600 eV with the default cores.", "charge": {"at_the_core": 1, "in_the_perfect_crystal": 1}, "binding_energy_eV": {"r²SCAN": 2.56, "HSE06": 2.58, "dielectric-dependent r²SCAN hybrid": 2.57}, "agreement": "All find attraction. They span 0.02 eV, or 1% of their mean size.", "by_charge": {"+3": {"r²SCAN at the core": "2 Zn + 2 Se at 2.50–2.99 Å, 0.0 μB, but not stable while the clean core is neutral, so the core itself may hold these carriers", "r²SCAN in the perfect crystal": "leaves holes in a band"}, "+2": {"r²SCAN at the core": "1 Zn + 1 Se at 2.35–2.70 Å, 1.0 μB, but not stable while the clean core is neutral, so the core itself may hold these carriers", "r²SCAN in the perfect crystal": "not calculated"}, "+1": {"r²SCAN at the core": "2 Zn at 2.35–2.41 Å, 0.0 μB", "r²SCAN in the perfect crystal": "3 Zn + 1 Se at 2.41–2.76 Å, 0.0 μB", "binding_eV": {"r²SCAN": 2.56, "HSE06": 2.58}}, "0": {"r²SCAN at the core": "2 Zn at 2.31–2.32 Å, 1.0 μB", "r²SCAN in the perfect crystal": "2 Zn + 1 Se at 2.26–2.63 Å, 1.0 μB", "binding_eV": {"r²SCAN": 2.69}}, "−1": {"r²SCAN at the core": "2 Zn at 2.28–2.29 Å, 0.0 μB", "r²SCAN in the perfect crystal": "4 Zn at 2.42 Å, 0.0 μB", "binding_eV": {"r²SCAN": 2.18, "HSE06": 2.14}}, "−3": {"r²SCAN at the core": "leaves electrons in a band", "r²SCAN in the perfect crystal": "not calculated"}}, "charge_levels": {"about": "Transitions between the charges that count, in eV above the perfect crystal's valence edge, so with no shallow, hydrogen-like ones. HSE06 has only the charges that r²SCAN makes stable, or nearly so, in or near its gap, at the core or in the crystal. The core's are given only within the window in which the clean core stays neutral, as judged by the clean array's bands and by opening or forming a bond to trap two carriers, with like trials of one. Here it's narrowed by a deeper trap, which separate runs found by relaxing a guest's charged form without the guest.", "r²SCAN": {"crystal's_gap": 1.88, "in_the_perfect_crystal": {"+1/−1": 0.96}, "window": [0.12, 1.77], "at_the_core": {"+1/0": 0.98, "0/−1": 1.31}, "binding_eV_with_the_Fermi_level_at_the_window's_ends": [2.56, 2.18]}, "HSE06": {"crystal's_gap": 2.42, "in_the_perfect_crystal": {"+1/−1": 1.35}, "window": [0.4, 2.31], "at_the_core": {"+1/0": 1.48, "0/−1": 1.67}, "binding_eV_with_the_Fermi_level_at_the_window's_ends": [2.58, 2.14]}}, "by_place": {"about": "r²SCAN's binding at each unlike place that it relaxed, with the charge −1 there and in the perfect crystal. It leaves out 2 where the defect didn't hold that charge or the other dislocation changed, which may be lower.", "columns": ["x from the core's middle (Å)", "y", "the clean site's volume (% over the crystal's)", "nearest atoms", "binding (eV)"], "rows": [[-0.3, -0.2, 7.2, "2 Zn at 2.28–2.29 Å", 2.18], [0.6, 0.0, 7.2, "2 Zn at 2.30–2.41 Å", 1.96], [-1.2, 2.2, 1.9, "2 Zn at 2.29–2.35 Å", 1.78]]}, "structures_in_r²SCAN": {"about": "Of the main states. Atoms are given in Å from the guest, with z along the line, and at the core y normal to {111}. The crystal's nearest neighbours are 2.45 Å apart. An interstitial's clean site is the six nearest atoms of the clean cell. A Löwdin charge depends on its basis, and suits only a comparison of the two places.", "clean_core": {"period_ang": 4.01, "in_8.01_ang_of_line": {"rings_of_3_4_5_or_7_atoms": {}, "atoms_without_their_four_usual_neighbours": {"Se bonded to 3 Zn": 2, "Zn bonded to 3 Se": 2}}, "shortest_and_longest_bonds_ang": {"Zn–Se": [2.31, 2.59]}, "least_and_greatest_bond_angle_deg": [86, 135]}, "at_the_core": {"ang_from_the_core's_middle": 0.4, "clean_site's_Voronoi_volume_percent_over_the_crystal's": 7.0, "electron's_potential_energy_at_the_clean_site_over_the_far_atoms'_eV": 0.14, "nearest_atoms": "2 Zn at 2.35–2.41 Å", "host_atoms_that_moved_over_0.3_bonds": 1, "Lowdin_charge_e": -0.64, "moment_added_to_the_cell_muB": 0.0, "charge_correction_eV": 0.08, "atoms": ["Cl 0.00 0.00 0.00", "Zn -1.11 0.92 1.86", "Zn -1.07 0.81 -2.00", "Se 0.69 -0.39 2.91", "Zn 0.58 -2.90 1.40", "Zn 2.64 0.54 -2.06", "Se 0.58 -0.17 -3.39", "Se -3.22 -0.20 -1.72", "Se -0.88 3.26 1.55", "Zn 2.92 0.56 2.26", "Se 3.80 -0.27 0.06", "Se 1.68 -3.41 -0.72", "Zn 0.53 -2.57 -2.88", "Se -3.18 -0.19 2.28", "Se -1.75 -3.45 0.84", "Se 2.63 2.92 -1.19", "Se -0.91 3.19 -2.44", "Zn -2.97 -2.63 -1.27", "Zn 1.50 3.83 0.92"]}, "in_the_perfect_crystal": {"nearest_atoms": "3 Zn + 1 Se at 2.41–2.76 Å", "host_atoms_that_moved_over_0.3_bonds": 2, "Lowdin_charge_e": -0.59, "moment_added_to_the_cell_muB": 0.0, "charge_correction_eV": 0.07, "atoms": ["Cl 0.00 0.00 0.00", "Zn -1.20 0.24 2.07", "Zn -1.09 0.13 -2.33", "Zn 2.58 0.12 -0.23", "Se 0.75 -2.34 -1.27", "Se -1.09 2.64 1.90", "Se -1.05 2.57 -2.20", "Se 2.44 2.55 -0.19", "Zn -0.21 -3.66 0.36", "Se 0.10 -0.77 3.84", "Se -3.39 -0.77 1.86", "Zn 1.27 3.35 1.83", "Se -3.33 -0.77 -2.13", "Zn -2.22 3.36 -0.17", "Se 3.53 -0.78 1.81", "Zn 1.28 3.36 -2.20", "Se 0.13 -0.72 -4.26", "Se 3.66 -0.73 -2.25"]}}, "run_times": ["r²SCAN relaxation of the host alone in the dipole's cell, with a search for lower electronic states, in our DFT code (576 atoms): 44 s on one H100.", "a search of a defect's sites and shapes, with the learned potential PET-MAD, 2 runs (576 atoms): 228 to 625 s each on 16 vCPUs (AMD EPYC 9755, Intel Xeon).", "r²SCAN relaxation of the defect in the dipole's cell, with a search for lower electronic states, in our DFT code, 25 runs (577 atoms): 46 to 114 s each on one H100.", "relaxations with a learned potential, and not DFT, 11 runs (577 atoms): 8 to 33 s each on one shared H100.", "r²SCAN relaxation of the host after the guest has left, in the dipole's cell, with a search for lower electronic states, in our DFT code, 10 runs (576 atoms): 46 to 70 s each on one H100.", "HSE06 single point of the defect in the dipole's cell, with a search for lower electronic states, in our DFT code, 4 runs (577 atoms): 101 to 103 s each on one H100.", "HSE06 single point of the host alone in the dipole's cell, with a search for lower electronic states, in our DFT code (576 atoms): 98 s on one H100.", "r²SCAN relaxation of carriers that the clean core traps, in the dipole's cell, with a search for lower electronic states, in our DFT code, 8 runs (576 atoms): 47 to 140 s each on one H100.", "dielectric-dependent r²SCAN hybrid single point of the defect in the dipole's cell, with a search for lower electronic states, in our DFT code (577 atoms): 142 s on one H100.", "dielectric-dependent r²SCAN hybrid single point of the host alone in the dipole's cell, with a search for lower electronic states, in our DFT code (576 atoms): 144 s on one H100.", "r²SCAN relaxation of the host alone in the perfect supercell, with a search for lower electronic states, in our DFT code (576 atoms): 46 s on one H100.", "r²SCAN relaxation of the defect in the perfect supercell, with a search for lower electronic states, in our DFT code, 15 runs (577 atoms): 43 to 156 s each on one H100.", "HSE06 single point of the defect in the perfect supercell, with a search for lower electronic states, in our DFT code, 2 runs (577 atoms): 98 to 99 s each on one H100.", "HSE06 single point of the host alone in the perfect supercell, with a search for lower electronic states, in our DFT code (576 atoms): 96 s on one H100.", "dielectric-dependent r²SCAN hybrid single point of the defect in the perfect supercell, with a search for lower electronic states, in our DFT code (577 atoms): 138 s on one H100.", "dielectric-dependent r²SCAN hybrid single point of the host alone in the perfect supercell, with a search for lower electronic states, in our DFT code (576 atoms): 143 s on one H100."]}